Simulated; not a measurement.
{"material": "amorphous SiO₂/largely crystalline HfO₂ with an oxide layer of 75% Ga and 25% Pr", "family": "dipole layers between amorphous silica and largely crystalline hafnia", "design": {"dopant": "Ga", "codopant": "Pr", "share": 25}, "added_cations_1e14_per_cm2": {"Ga": 5.44, "Pr": 1.81}, "method": "Learned potentials made this structure. NEP89 quenched the two films, and PET-MAD relaxed them, and then, with every mass set to 25 u, melted the middle of the stack at 5000 K, held it at 3200 K for 4.5 ps, cooled it to 1400 K in 9 ps and then to 100 K, and relaxed it. r²SCAN in our DFT code at 500 eV (PAW, Γ point, dipole correction) then relaxed it for up to 12 steps, towards 0.12 eV/Å. Atoms tagged 0 stayed where the potentials put them, and those tagged 2 moved as one body. The undoped stacks' and crystalline oxides' values were calculated beforehand in our DFT code, with the same PAW files. A threshold shift is the vacuum step of a blank, which is the same stack with a layer of HfO₂, less this stack's. The learned potential is poor for open 4f shells, so it melted La in place of Pr, and only the DFT relaxation tells the two apart. There Pr is trivalent, with its 4f electrons held in the core, so their levels are left out of the gap.", "check_against_measurements": "This method missed its check: for six elements, differences between mean shifts were 0.32 V off, where 0.25 was allowed and predicting no change gives 0.44. That supports a large change's direction, and not its size. The other quantities are unchecked. No measured shift was compared for Ga. No measured shift was compared for Pr.", "limits": "There is no silicon channel, gate metal or fixed charge, and the layer was put at the interface by hand. The potentials have no explicit long-range electrostatics. PET-MAD's energies favour large dipoles more than r²SCAN's do, so it probably exaggerates differences between layers. The slab's free faces can set its gap. The melt's height is fixed by an assumed volume for each oxide, which the added thickness mostly repeats.", "note": "This is one small glass. Its step scatters from glass to glass by 0.6 to 1.2 V, depending on the layer, so only the mean of many is a prediction. A state's shares are as our DFT code divides it among the atoms, and another division would give other shares.", "caution": "Some of these results are doubtful; see the notes after them.", "zero_of_the_shifts": "The blank only adds HfO₂ to HfO₂, which should shift nothing, yet its vacuum step lies 0.26 ± 0.05 V from that of the stack with no layer, for an unknown cause. So the zero of these shifts is unsure by about that much, and those from the blank were mostly more negative than the measured ones. This layer's mean shift is negative from the blank and positive from the stack with no layer, so the calculation doesn't show which way it moves a threshold.", "threshold_shift_of_all_cells_V": {"mean": -0.034, "standard_error": 0.068, "cells": 127, "mean_from_the_stack_with_no_layer": 0.227}, "r2SCAN": {"vacuum_step_hafnia_less_silica_eV": -2.331, "slab_gap_eV": 3.262, "highest_filled_state_shares": {"O": 0.96, "Si": 0.02, "Hf": 0.0, "Pr": 0.01, "Ga": 0.01}, "lowest_empty_state_shares": {"O": 0.53, "Si": 0.0, "Hf": 0.25, "Pr": 0.01, "Ga": 0.21}, "threshold_shift_V": 0.506, "largest_force_left_eV_per_angstrom": 0.119, "dopants": {"Ga": {"effective_coordination_number": 3.98, "oxygen_bond_angstrom": 1.873, "share_of_its_oxygens_on_Si": 0.16, "share_of_its_oxygens_on_Hf": 0.74}, "Pr": {"effective_coordination_number": 5.05, "oxygen_bond_angstrom": 2.44, "share_of_its_oxygens_on_Si": 0.5, "share_of_its_oxygens_on_Hf": 0.8}}, "Si_O_Si_bridges": 42, "oxygens_on_one_Si": 12, "O_O_bonds": 0}, "structure_from_the_learned_potentials": {"cell_angstrom": [10.5, 10.5, 29.0], "elements": "O Si O O O O O O Si Si O O O Si O O O Si O O Si O O O Si Si O Si Si Si Si O O O O O O Si Si O Si O Si O O O O O Si Si O O O Si O O O Si O O Si O Si O O Si Si O O O O O Hf O O O Hf O O O O O O O O O Hf O Hf O O O O O O O Hf O O O O O Hf O Hf O O O Hf O Hf Hf Hf O O O Hf O Hf Hf O O O Hf Hf O Hf O Hf O O Hf O O O Hf O Hf Hf Hf O Hf O O Pr O O Pr O Ga O O O O Ga Ga O Ga O O O O Ga Ga", "tags": "11000011000111110101000110110001100010001001010111000100100101010110100021211122221122221212212211122111121222221212111121122122212211111212211111111111111111111111", "positions_angstrom": [[2.812, 7.47, 17.621], [0.817, 1.089, 9.412], [7.84, 9.416, 5.817], [8.157, 5.403, 7.607], [1.144, 0.239, 6.064], [3.814, 4.537, 5.805], [6.885, 8.886, 10.378], [6.577, 0.917, 9.928], [5.002, 1.686, 6.34], [2.759, 5.348, 6.767], [5.724, 2.92, 5.594], [4.425, 2.417, 12.902], [4.401, 9.852, 10.075], [2.978, 9.695, 10.817], [3.808, 7.035, 12.466], [8.406, 4.841, 16.136], [7.448, 3.324, 9.115], [10.04, 5.229, 11.476], [1.737, 1.59, 8.186], [3.075, 10.018, 12.417], [8.158, 5.497, 5.979], [0.932, 2.723, 5.866], [3.029, 6.828, 6.186], [9.215, 4.805, 10.126], [0.83, 7.79, 11.187], [9.995, 9.21, 8.87], [10.121, 8.562, 10.355], [1.366, 2.782, 11.704], [6.322, 9.556, 6.383], [4.019, 7.942, 6.802], [8.679, 4.283, 8.657], [5.152, 5.894, 10.193], [0.694, 6.203, 10.894], [1.177, 5.092, 6.666], [6.14, 9.698, 8.001], [0.122, 8.522, 5.821], [6.603, 6.049, 19.588], [4.744, 5.787, 8.664], [5.435, 4.437, 6.048], [9.903, 0.354, 8.919], [5.051, 6.258, 11.809], [5.652, 0.36, 5.723], [0.051, 3.935, 6.444], [2.736, 3.416, 11.145], [9.838, 3.474, 7.839], [5.119, 3.03, 10.243], [8.956, 8.503, 7.857], [3.806, 9.537, 20.0], [2.558, 0.494, 13.622], [6.182, 2.323, 9.255], [4.578, 7.365, 8.238], [5.369, 8.294, 5.97], [9.338, 4.465, 5.49], [7.099, 5.607, 15.497], [8.583, 6.984, 5.579], [2.973, 9.179, 6.711], [0.447, 2.243, 10.48], [1.333, 9.26, 6.668], [5.412, 1.902, 7.885], [1.86, 0.224, 10.281], [9.041, 8.372, 6.235], [8.611, 8.965, 12.993], [1.845, 1.586, 6.567], [6.29, 6.127, 16.853], [5.596, 4.886, 7.611], [4.306, 3.331, 11.583], [5.983, 9.93, 9.599], [3.397, 1.702, 6.157], [3.82, 0.593, 14.632], [3.217, 5.222, 8.35], [0.969, 8.95, 8.225], [6.674, 5.241, 5.35], [6.506, 7.686, 23.224], [9.152, 1.234, 14.696], [10.462, 5.948, 23.597], [3.969, 5.938, 20.023], [0.04, 0.473, 19.359], [1.261, 2.396, 19.226], [2.404, 9.444, 23.645], [5.209, 9.435, 23.594], [2.722, 4.188, 21.821], [0.003, 4.199, 21.634], [6.773, 3.798, 18.382], [1.388, 0.218, 17.694], [2.404, 5.938, 23.638], [7.978, 0.689, 21.833], [6.504, 0.687, 23.221], [7.65, 9.44, 23.65], [2.677, 2.294, 17.466], [0.009, 0.691, 21.637], [8.149, 7.578, 17.886], [10.454, 2.451, 23.588], [2.728, 0.689, 21.829], [4.771, 8.39, 15.52], [5.259, 7.681, 21.636], [7.981, 7.694, 21.84], [2.742, 9.307, 18.341], [1.117, 5.765, 19.398], [8.97, 9.39, 20.023], [5.252, 4.185, 21.628], [2.398, 2.443, 23.639], [3.86, 0.588, 17.891], [0.047, 0.415, 15.841], [9.096, 6.402, 19.925], [8.232, 2.331, 18.364], [0.011, 7.705, 21.645], [9.454, 0.875, 17.685], [7.975, 4.195, 21.827], [3.842, 5.938, 22.111], [7.645, 2.44, 23.639], [9.093, 5.944, 22.124], [1.254, 4.192, 23.217], [9.592, 7.535, 14.097], [5.258, 0.682, 21.633], [7.649, 7.081, 14.987], [5.207, 5.931, 23.589], [6.511, 8.251, 16.657], [6.861, 10.025, 15.74], [7.374, 7.969, 19.7], [8.015, 5.5, 18.172], [5.203, 2.439, 23.586], [6.413, 6.918, 12.317], [6.104, 4.69, 14.668], [1.26, 7.694, 23.227], [1.255, 0.692, 23.222], [1.017, 8.97, 19.398], [3.844, 9.439, 22.116], [7.65, 5.936, 23.648], [9.088, 2.444, 22.114], [9.478, 4.102, 18.468], [10.46, 9.452, 23.608], [3.839, 2.439, 22.11], [9.24, 2.093, 20.028], [2.279, 8.255, 10.627], [6.875, 1.082, 18.909], [4.37, 3.735, 14.457], [6.375, 10.078, 13.209], [6.5, 4.188, 23.216], [5.118, 0.593, 19.471], [9.097, 9.444, 22.128], [2.729, 7.691, 21.832], [5.125, 4.365, 19.484], [4.403, 2.45, 19.927], [0.498, 6.442, 15.099], [0.332, 4.225, 14.821], [0.735, 7.969, 12.806], [4.824, 4.702, 12.322], [2.683, 7.285, 14.349], [2.724, 4.848, 14.477], [2.781, 5.945, 18.601], [1.724, 1.812, 12.983], [6.031, 8.951, 18.548], [9.623, 9.158, 15.424], [0.353, 3.958, 12.266], [6.99, 8.632, 12.152], [8.1, 10.258, 14.296], [4.027, 2.816, 16.129], [5.233, 9.986, 14.635], [9.328, 5.862, 12.786], [3.392, 4.239, 18.209], [1.462, 10.265, 14.57], [1.142, 2.407, 16.163], [0.184, 7.382, 19.804], [0.392, 3.981, 19.675]]}, "structure_after_r2SCAN": {"cell_angstrom": [10.5, 10.5, 29.0], "elements": "O Si O O O O O O Si Si O O O Si O O O Si O O Si O O O Si Si O Si Si Si Si O O O O O O Si Si O Si O Si O O O O O Si Si O O O Si O O O Si O O Si O Si O O Si Si O O O O O Hf O O O Hf O O O O O O O O O Hf O Hf O O O O O O O Hf O O O O O Hf O Hf O O O Hf O Hf Hf Hf O O O Hf O Hf Hf O O O Hf Hf O Hf O Hf O O Hf O O O Hf O Hf Hf Hf O Hf O O Pr O O Pr O Ga O O O O Ga Ga O Ga O O O O Ga Ga", "tags": "11000011000111110101000110110001100010001001010111000100100101010110100021211122221122221212212211122111121222221212111121122122212211111212211111111111111111111111", "positions_angstrom": [[2.81, 7.251, 17.178], [0.806, 1.081, 9.391], [7.84, 9.416, 5.817], [8.157, 5.403, 7.607], [1.144, 0.239, 6.064], [3.814, 4.537, 5.805], [6.84, 8.826, 10.326], [6.597, 0.903, 9.925], [5.002, 1.686, 6.34], [2.759, 5.348, 6.767], [5.724, 2.92, 5.594], [4.401, 2.371, 12.817], [4.384, 9.878, 9.973], [2.986, 9.677, 10.727], [3.822, 7.088, 12.423], [8.461, 4.815, 15.766], [7.448, 3.324, 9.115], [10.079, 5.197, 11.43], [1.737, 1.59, 8.186], [3.161, 9.998, 12.314], [8.158, 5.497, 5.979], [0.932, 2.723, 5.866], [3.029, 6.828, 6.186], [9.223, 4.796, 10.115], [0.867, 7.751, 11.108], [9.995, 9.21, 8.87], [10.129, 8.516, 10.333], [1.339, 2.713, 11.644], [6.322, 9.556, 6.383], [4.019, 7.942, 6.802], [8.679, 4.283, 8.657], [5.168, 5.886, 10.179], [0.742, 6.156, 10.842], [1.177, 5.092, 6.666], [6.14, 9.698, 8.001], [0.122, 8.522, 5.821], [6.621, 5.838, 19.23], [4.744, 5.787, 8.664], [5.435, 4.437, 6.048], [9.903, 0.354, 8.919], [5.007, 6.239, 11.775], [5.652, 0.36, 5.723], [0.051, 3.935, 6.444], [2.699, 3.302, 11.033], [9.838, 3.474, 7.839], [5.132, 3.031, 10.209], [8.956, 8.503, 7.857], [3.782, 9.31, 19.6], [2.545, 0.414, 13.499], [6.198, 2.306, 9.241], [4.578, 7.365, 8.238], [5.369, 8.294, 5.97], [9.338, 4.465, 5.49], [7.118, 5.553, 15.166], [8.583, 6.984, 5.579], [2.973, 9.179, 6.711], [0.375, 2.216, 10.454], [1.333, 9.26, 6.668], [5.412, 1.902, 7.885], [1.84, 0.217, 10.276], [9.041, 8.372, 6.235], [8.593, 8.945, 12.846], [1.845, 1.586, 6.567], [6.274, 5.995, 16.524], [5.596, 4.886, 7.611], [4.256, 3.288, 11.502], [5.982, 9.926, 9.581], [3.397, 1.702, 6.157], [3.743, 0.567, 14.574], [3.217, 5.222, 8.35], [0.969, 8.95, 8.225], [6.674, 5.241, 5.35], [6.544, 7.454, 22.819], [9.129, 1.207, 14.475], [10.5, 5.715, 23.193], [4.0, 5.732, 19.625], [0.089, 0.28, 19.0], [1.307, 2.187, 18.881], [2.442, 9.211, 23.24], [5.247, 9.203, 23.189], [2.761, 3.956, 21.416], [0.041, 3.967, 21.23], [6.81, 3.613, 17.988], [1.441, 0.072, 17.351], [2.443, 5.706, 23.234], [8.016, 0.457, 21.428], [6.542, 0.454, 22.816], [7.688, 9.208, 23.246], [2.748, 2.081, 17.13], [0.047, 0.458, 21.233], [8.137, 7.403, 17.562], [10.492, 2.219, 23.184], [2.766, 0.456, 21.425], [4.713, 8.378, 15.371], [5.297, 7.448, 21.231], [8.019, 7.461, 21.435], [2.778, 9.103, 17.913], [1.127, 5.576, 19.005], [9.022, 9.152, 19.648], [5.29, 3.953, 21.223], [2.436, 2.21, 23.235], [3.926, 0.339, 17.497], [0.055, 0.357, 15.561], [9.125, 6.173, 19.539], [8.247, 2.127, 17.991], [0.049, 7.472, 21.24], [9.484, 0.684, 17.364], [8.013, 3.962, 21.423], [3.881, 5.705, 21.706], [7.684, 2.208, 23.234], [9.131, 5.711, 21.719], [1.293, 3.96, 22.813], [9.62, 7.54, 13.965], [5.296, 0.45, 21.228], [7.621, 7.075, 14.747], [5.246, 5.699, 23.185], [6.529, 8.152, 16.354], [6.845, 9.99, 15.569], [7.364, 7.746, 19.364], [8.043, 5.313, 17.812], [5.242, 2.206, 23.182], [6.409, 6.818, 12.291], [6.174, 4.582, 14.348], [1.299, 7.461, 22.823], [1.293, 0.46, 22.818], [1.048, 8.757, 18.975], [3.882, 9.207, 21.712], [7.688, 5.704, 23.244], [9.126, 2.211, 21.71], [9.526, 3.897, 18.039], [10.498, 9.219, 23.204], [3.877, 2.207, 21.705], [9.276, 1.916, 19.647], [2.3, 8.231, 10.536], [6.922, 0.911, 18.617], [4.381, 3.714, 14.335], [6.311, 10.028, 13.069], [6.539, 3.955, 22.811], [5.16, 0.333, 19.072], [9.135, 9.211, 21.724], [2.767, 7.459, 21.428], [5.134, 4.139, 19.069], [4.42, 2.219, 19.511], [0.466, 6.474, 15.046], [0.32, 4.243, 14.698], [0.765, 7.933, 12.725], [4.638, 4.695, 12.244], [2.661, 7.254, 14.335], [2.729, 4.832, 14.484], [2.792, 5.76, 18.221], [1.682, 1.723, 12.903], [6.049, 8.823, 18.277], [9.589, 9.125, 15.277], [0.392, 3.931, 12.234], [6.955, 8.533, 12.08], [8.046, 10.259, 14.089], [4.234, 2.698, 15.971], [5.185, 9.996, 14.507], [9.354, 5.814, 12.735], [3.346, 4.035, 17.888], [1.475, 10.065, 14.372], [1.205, 2.305, 15.867], [0.184, 7.196, 19.381], [0.429, 3.778, 19.261]]}, "notes_on_the_results": {"known_limit": "Where our DFT code holds a lanthanide's 4f shell in the core, it uses pslibrary's PAW files with an added f projector. That projector was set by agreement with VASP, so a repeat in VASP isn't wholly independent. "}, "run_times": ["melt and quench of 2 cells with the learned potential PET-MAD, 64 runs (164 atoms): 2,189 to 5,315 s each on 4 vCPUs (AMD EPYC, Intel Xeon).", "r²SCAN relaxation in our DFT code, 127 runs (164 atoms): 112 to 1,288 s each on 16 vCPUs (AMD EPYC, Intel Xeon).", "HSE06 single point in our DFT code, 4 runs (164 atoms): 423 to 804 s each on 16 vCPUs (AMD EPYC, Intel Xeon).", "r²SCAN relaxation in our DFT code (164 atoms): 599 s on 16 vCPUs (AMD EPYC)."]}